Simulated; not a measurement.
{"formula": "Cu12Zn5Ga2", "space_group": "C2/m", "property": "relaxed structure and formation energy", "method": {"name": "r²SCAN", "program": "dft", "known_error": "On alloys and other crystals with few anions or none in our tests, it missed measured formation enthalpies by 0.05 eV per atom and volumes by 1.5% on average. Its competing phases and elements may have used any of our builds. Put on one zero, their energies agreed within 0.13 meV per atom in nine of ten, but about one magnetic run in fifty ended in another state."}, "notes": ["A learned potential took the relaxation's first steps, and DFT finished it. No distortion of lower symmetry was looked for, except any that an order of spins or orbitals brings, so the crystal may be unstable against one.", "The hull is built from a list of measured and predicted phases of these elements, in the same method. Most of those were relaxed by a learned potential and then loosely by DFT, which in a few left the potential's cell as it was.", "In our tests the cohesive energies of 22 transition metals missed by 0.4 eV per atom on average, and a compound carries its elements' errors in proportion.", "The states at the Fermi level are averaged over about 0.1 eV.", "A label such as Cu1 counts that element's sites, in the structure's order.", "The formation energy is relative to fcc Cu, hcp Zn and α-Ga.", "Our list of phases has no other structure of this formula, so none was compared."], "values": {"formation_energy_eV_per_atom": -0.054, "energy_above_hull_meV_per_atom": 51, "cohesive_energy_eV_per_atom": 3.2, "band_gap_eV": 0.0, "states_at_fermi_level_per_eV_per_atom": 0.25, "unenhanced_sommerfeld_coefficient_mJ_per_K2_per_mol_of_atoms": 0.59, "density_g_per_cm3": 8.55, "volume_Å3_per_atom": 12.56, "magnetic_order": "none", "dimensions_of_bonding": 3, "is_polar": false, "nearest_neighbours_Å": {"Cu–Zn": 2.43, "Cu–Cu": 2.46, "Cu–Ga": 2.48}, "neighbours": {"Cu1": "4 Zn at 2.43 to 2.64 Å, 4 Cu (2 at 2.50 and 2 at 2.59 Å) and 2 Ga at 2.64 Å", "Cu2": "8 Cu at 2.52 to 2.92 Å, 4 Zn at 2.53 to 2.83 Å and 2 Ga at 2.67 Å", "Cu3": "3 Zn (1 at 2.43, 1 at 2.45 and 1 at 2.73 Å), 7 Cu at 2.46 to 2.92 Å and 2 Ga at 2.48 and 2.88 Å", "Cu4": "7 Cu (4 at 2.46 to 2.51 and 3 at 2.81 to 2.83 Å), 4 Zn (3 at 2.49 to 2.52 and 1 at 2.89 Å) and 1 Ga at 2.50 Å", "Zn1": "6 Cu at 2.43 Å, 2 Zn at 2.87 Å and 4 Ga at 3.00 Å", "Zn2": "9 Cu at 2.50 to 2.73 Å and 3 Zn (1 at 2.56, 1 at 2.87 and 1 at 2.97 Å)", "Zn3": "10 Cu at 2.45 to 2.89 Å and 2 Zn at 2.56 and 2.97 Å", "Ga": "10 Cu at 2.48 to 2.88 Å and 2 Zn at 3.00 Å"}, "shortest_distances_of_other_pairs_Å": {"Ga–Ga": 3.7}, "lowest_mixture_of_other_formulas": [{"formula": "Cu6ZnGa", "space_group": "P-6m2", "share_of_atoms": 0.51, "formation_energy_eV_per_atom": -0.092, "structure_is_from": "OQMD"}, {"formula": "Cu5Zn8", "space_group": "I-43m", "share_of_atoms": 0.324, "formation_energy_eV_per_atom": -0.126, "structure_is_from": "the Materials Project"}, {"formula": "Cu3Ga", "space_group": "P6_3/mmc", "share_of_atoms": 0.166, "formation_energy_eV_per_atom": -0.105, "structure_is_from": "the Materials Project"}], "energy_above_that_mixture_meV_per_atom": 51}, "structure": {"cell": {"a": 12.532, "b": 8.244, "c": 4.727, "beta": 102.28}, "sites": [["Cu", "4i", 0.1432, 0, 0.4369], ["Cu", "4i", 0.4477, 0, 0.2081], ["Cu", "8j", 0.1016, 0.2524, 0.1048], ["Cu", "8j", 0.1999, 0.258, 0.7028], ["Zn", "2a", 0, 0, 0], ["Zn", "4i", 0.2284, 0, 0.9969], ["Zn", "4i", 0.3448, 0, 0.6137], ["Ga", "4h", 0, 0.2244, 0.5]], "relaxed_in": "r²SCAN", "before_relaxation": {"source": "a calculated one from the Alexandria database", "space_group": "C2/m", "cell": {"a": 12.576, "b": 8.336, "c": 4.855, "beta": 101.68}, "sites": [["Cu", "4i", 0.1418, 0, 0.437], ["Cu", "4i", 0.447, 0, 0.2067], ["Cu", "8j", 0.1014, 0.2538, 0.1049], ["Cu", "8j", 0.1999, 0.2588, 0.7029], ["Zn", "2a", 0, 0, 0], ["Zn", "4i", 0.2271, 0, 0.9949], ["Zn", "4i", 0.3445, 0, 0.6118], ["Ga", "4h", 0, 0.2235, 0.5]]}}, "notes_on_the_results": {"notes": ["No lower state came from starting with parallel spins."]}, "run_times": {"relaxation_and_ground_state": ["The learned potential PET-MAD, first guess at the structure, which DFT may not use (19 atoms): 8 s on 4 vCPUs (Intel Xeon).", "r²SCAN single point (19 atoms, 36 k-points, spin-polarised): 38 s on 4 vCPUs (Intel Xeon).", "r²SCAN single point, 4 runs (19 atoms): from 8 s to 27 s (both of those: 144 k-points, spin-polarised, light settings) on 16 vCPUs, summing to 55 s.", "r²SCAN relaxation, 2 runs (19 atoms, 5 steps): 27 s (168 k-points) and 66 s (360 k-points) on 16 vCPUs (Intel Xeon).", "r²SCAN single point with band energies (19 atoms, 225 k-points, bands at 258 k-points): 52 s on 16 vCPUs (Intel Xeon).", "Together these used 56 vCPU-minutes."]}}